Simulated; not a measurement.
{"formula": "Ca4AsPO", "space_group": "I4mm", "property": "Seebeck coefficient against doping and temperature", "of": {"carriers": "electrons"}, "method": {"name": "Boltzmann equation at a constant relaxation time, on r²SCAN's bands with spin–orbit coupling", "program": "The DFT code and BoltzTraP2 26.3.1", "known_error": "In our only tests with gaps over 1 eV in r²SCAN, on three oxides and TiCoSb, whose gaps reach 2.2 eV, it fell short of all 14 measured coefficients, typically by a third."}, "notes": ["BoltzTraP2 interpolated the bands from 90 k-points that symmetry leaves distinct, and misses further points near the edges by about 1 meV.", "Each mass is that of one parabolic band with as many electrons and the same conductivity or Seebeck coefficient.", "The values without an axis are for grains of all orientations side by side.", "While one sign of carrier conducts, the coefficient depends on how the relaxation time changes with energy, and not on its length. The second set of values has scattering in proportion to the density of states, which in doped crystals missed measurements by more, nearly always falling short, and sometimes had the wrong sign.", "The highest power factor is sought among the dopings of 10¹⁷ to 10²¹ per cm³ that give the coefficient the carriers' own sign, and leave the Fermi level within 0.5 eV of the gap.", "Doping only moves the Fermi level in the static crystal's bands, which is crude at 10²¹ per cm³. Phonon drag and polarons are left out, and whether the crystal can be so doped or so heated isn't calculated.", "The remaining notes are on the crystal's structure and ground state.", "The gap in r²SCAN is typically 20 to 30% too narrow, by our tests."], "caution": "Some of these results are doubtful; see the notes after them.", "structure": {"cell": {"a": 4.508, "c": 15.245}, "sites": [["Ca", "2a", 0, 0, 0], ["Ca", "2a", 0, 0, 0.3455], ["Ca", "4b", 0, 0.5, 0.1679], ["As", "2a", 0, 0, 0.8071], ["P", "2a", 0, 0, 0.5342], ["O", "2a", 0, 0, 0.164]], "relaxed_in": "r²SCAN", "starting_structure": "a calculated one from the Alexandria database"}, "values": {"net_doping_per_cm3": [1e+18, 1e+19, 1e+20, 1e+21], "seebeck_coefficient_microvolt_per_K": {"300 K": [-370, -183, -56, null], "600 K": [-463, -270, -107, null], "900 K": [-522, -326, -150, null]}, "seebeck_coefficient_with_scattering_by_density_of_states_microvolt_per_K": {"300 K": [-317, -137, -26, null], "600 K": [-406, -213, -57, null], "900 K": [-457, -262, -87, null]}, "seebeck_coefficient_by_axis_microvolt_per_K": {"a": {"300 K": [-370, -183, -56, null], "600 K": [-463, -269, -108, null], "900 K": [-522, -327, -152, null]}, "c": {"300 K": [-374, -187, -58, null], "600 K": [-465, -271, -101, null], "900 K": [-513, -317, -131, null]}}, "conductivity_over_relaxation_time_1e18_per_ohm_m_s": {"300 K": [0.084, 0.82, 7.0, null], "600 K": [0.076, 0.75, 6.6, null], "900 K": [0.069, 0.68, 6.1, null]}, "conductivity_over_relaxation_time_by_axis_1e18_per_ohm_m_s": {"a": {"300 K": [0.11, 1.1, 9.3, null], "600 K": [0.1, 1.0, 8.8, null], "900 K": [0.092, 0.91, 8.2, null]}, "c": {"300 K": [0.026, 0.26, 2.3, null], "600 K": [0.024, 0.24, 2.1, null], "900 K": [0.022, 0.21, 1.9, null]}}, "undoped_seebeck_coefficient_microvolt_per_K": {"900 K": -412}, "undoped_seebeck_coefficient_with_scattering_by_density_of_states_microvolt_per_K": {"900 K": -837}, "undoped_seebeck_coefficient_by_axis_microvolt_per_K": {"a": {"900 K": -494}, "c": {"900 K": 55}}, "undoped_conductivity_over_relaxation_time_1e18_per_ohm_m_s": {"900 K": 0.0003}, "undoped_conductivity_over_relaxation_time_by_axis_1e18_per_ohm_m_s": {"a": {"900 K": 0.00039}, "c": {"900 K": 0.00014}}, "undoped_carriers_of_each_sign_per_cm3": {"900 K": 3200000000000000.0}, "fermi_level_above_the_conduction_band_bottom_eV": {"300 K": [-0.05, 0.03, 0.18, null], "600 K": [-0.15, -0.02, 0.16, null], "900 K": [-0.28, -0.1, 0.13, null]}, "conductivity_mass_in_electron_masses": {"300 K": [0.34, 0.34, 0.41, null], "600 K": [0.37, 0.37, 0.43, null], "900 K": [0.41, 0.41, 0.46, null]}, "seebeck_mass_in_electron_masses": {"300 K": [0.38, 0.39, 0.41, null], "600 K": [0.4, 0.4, 0.42, null], "900 K": [0.41, 0.42, 0.44, null]}, "highest_power_factor_over_relaxation_time_1e10_W_per_m_K2_s": {"300 K": 2.9, "600 K": 7.8, "900 K": 14}, "doping_at_that_power_factor_per_cm3": {"300 K": 2e+19, "600 K": 6e+19, "900 K": 1e+20}, "seebeck_coefficient_at_that_power_factor_microvolt_per_K": {"300 K": -135, "600 K": -139, "900 K": -140}, "gap_of_these_bands_eV": 1.59}, "ground_state": {"method": "r²SCAN", "program": "dft", "energy_above_hull_meV_per_atom": 1, "magnetic_order": "none"}, "notes_on_the_results": {"notes": ["The bands have a gap of 1.59 eV, against a gap of 1.63 eV without spin–orbit coupling.", "Within 0.3 eV of their bottom, the conduction bands have minima at the zone-boundary point k = (0, 0, 1) (one valley). Here k is in the reciprocal axes of the conventional cell. Valleys with a barrier of under 15 meV between them count as one.", "The undoped values hang on the gap, and the coefficient above all on the assumption that electrons and holes have the same relaxation time. At 900 K they hold only for a perfect crystal, since a real one's defects can outnumber so few carriers. At 900 K the coefficient can be tens of μV/K off, since the sums count no state over 18 kT from the Fermi level. At 300 and 600 K the gap is too wide for the sums to give them.", "A null Seebeck coefficient at one doping is where the Fermi level would lie over 0.5 eV beyond the gap, which wasn't calculated."]}, "run_times": {"this_property": ["r²SCAN+SOC single point with band energies, 3 runs (7 atoms, 75 k-points): from 6 s (bands at 33 k-points) to 12 s (bands at 30 k-points) on 16 vCPUs, summing to 26 s.", "BoltzTraP2, band interpolation and Boltzmann transport (7 atoms, 18 bands, 90 irreducible k-points): 6 s on 4 vCPUs (AMD EPYC).", "BoltzTraP2, band interpolation and search for valleys (7 atoms, 18 bands, 90 irreducible k-points): 3 s on 4 vCPUs (AMD EPYC).", "Together these used 7.5 vCPU-minutes."]}}